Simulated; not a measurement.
{"material": "amorphous La₅₁Ti₄₉ oxide", "nominal_atomic_percent": {"La": 18.58, "O": 63.57, "Ti": 17.85}, "how_its_cells_were_made": "The learned potential PET-MAD-S 1.6 cooled 6 melts of about 97 atoms (starting temperature 3600 to 4000 K) at 80 to 89 K/ps, with its pressure corrected to DFT's, to 45% of their starting temperature, and then to 300 K in a few ps. VASP, in r²SCAN+rVV10 without spin, then relaxed each glass's atoms and volume at 0 K. Springs kept the hot anions from pairing. So fast a quench leaves more disorder than a real glass has, and the composition may really crystallise or unmix.", "cell": "Number 1 of 6. One cell's values scatter about the glass's.", "atoms_in_the_cell": {"La": 18, "O": 63, "Ti": 18}, "structure": {"method": "A learned potential's quench, last relaxed in r²SCAN+rVV10 by our DFT code.", "cubic_cell_side_angstrom": 11.155, "positions_angstrom": {"La": [[7.87, 6.99, 3.82], [8.6, 2.99, 2.77], [1.96, 8.93, 10.95], [1.72, 8.56, 7.22], [7.62, 5.77, 0.22], [2.68, 1.44, 2.71], [4.64, 10.87, 8.82], [2.55, 4.62, 7.58], [7.29, 5.47, 7.56], [10.21, 3.51, 9.41], [10.66, 0.77, 0.91], [10.05, 10.81, 4.46], [6.6, 10.28, 2.03], [8.08, 8.97, 9.52], [7.48, 1.5, 10.64], [5.06, 2.68, 5.55], [2.6, 4.83, 0.34], [4.47, 7.07, 5.3]], "O": [[6.04, 7.92, 2.3], [0.28, 1.43, 9.77], [3.18, 10.46, 6.89], [1.62, 2.22, 0.71], [9.47, 9.92, 7.71], [0.42, 8.24, 9.17], [0.87, 10.81, 7.93], [3.12, 1.08, 5.16], [2.86, 0.11, 10.53], [3.67, 6.36, 3.15], [3.69, 4.69, 5.31], [5.72, 1.76, 9.13], [9.38, 4.4, 7.2], [8.05, 0.41, 5.83], [9.68, 5.77, 10.0], [8.28, 0.75, 1.9], [0.62, 3.71, 6.37], [4.0, 5.32, 9.56], [9.68, 6.43, 2.28], [9.35, 10.98, 10.16], [6.92, 4.18, 9.65], [1.07, 6.71, 11.14], [5.46, 0.34, 6.18], [0.49, 6.22, 7.49], [1.25, 5.14, 2.34], [9.26, 1.63, 8.15], [8.93, 9.19, 2.83], [4.9, 3.92, 7.63], [6.5, 9.71, 7.88], [11.08, 9.1, 5.72], [2.53, 1.9, 8.02], [5.63, 9.25, 5.08], [1.24, 10.64, 3.0], [9.76, 6.71, 5.33], [9.37, 2.33, 4.96], [8.71, 7.37, 7.83], [6.53, 6.19, 5.5], [7.31, 4.98, 2.4], [9.3, 2.87, 0.33], [2.93, 9.01, 4.81], [3.54, 2.96, 10.23], [6.26, 2.94, 3.63], [10.42, 4.47, 4.23], [4.58, 11.12, 3.32], [3.74, 3.7, 2.5], [7.11, 3.13, 6.55], [3.64, 6.83, 7.45], [0.44, 1.09, 5.67], [3.81, 7.34, 11.13], [6.42, 10.52, 10.91], [10.98, 9.53, 0.78], [8.26, 9.0, 5.43], [1.08, 4.65, 9.54], [5.14, 5.52, 1.1], [8.52, 7.98, 0.43], [3.49, 8.79, 9.1], [1.83, 3.13, 4.08], [0.45, 7.91, 2.92], [3.14, 8.75, 1.97], [1.38, 5.98, 4.77], [6.23, 7.1, 9.39], [10.91, 1.78, 3.07], [6.15, 2.85, 0.9]], "Ti": [[10.69, 5.24, 6.22], [4.41, 7.1, 9.3], [9.55, 8.29, 6.49], [10.31, 0.12, 8.62], [1.9, 9.0, 3.26], [0.09, 6.02, 3.34], [4.49, 7.19, 1.71], [0.15, 2.74, 4.71], [8.5, 2.09, 6.49], [6.83, 10.16, 6.2], [1.95, 0.73, 6.78], [9.93, 8.29, 1.62], [5.62, 3.93, 2.17], [2.63, 4.81, 3.81], [5.18, 3.51, 9.34], [4.17, 10.6, 5.05], [0.17, 6.45, 9.59], [2.16, 1.7, 10.16]]}}, "density": {"method": "The volume that VASP's r²SCAN+rVV10 gave after the learned potential's quench.", "known_error": "It was 4% from the measured density (root mean square) in 45 oxide glasses and dense films.", "g_per_cm3": 5.23}, "thermal_conductivity": {"method": "Calculated by the harmonic theory of Allen and Feldman, in r²SCAN+rVV10 without spin, by our plane-wave PAW DFT code. That relaxed the cell's atoms again at its volume, to 0.003 eV/Å, and found its force constants by perturbation theory, at 500 eV and Γ. They were interpolated to 4×4×4 wavevectors, with the long-ranged forces of the Born charges. A mode's diffusivity sums its couplings to the others by the heat flux, and we gave that sum's delta function a Gaussian's standard deviation of 1 meV, which is four spacings of the lower half of the modes. The modes have Bose–Einstein statistics, and the structure is frozen at every temperature. Anharmonicity, the long free paths of sound waves, any electrons' heat and a film's interfaces are left out.", "known_error": "It usually reads low, and it failed its check on films. For about 55 bulk oxide glasses at room temperature, it gave a median 0.8 of the measured value, and 0.65 to 1.1 for eight in ten. About a quarter of those were measured as diffusivities, which we multiplied by our own heat capacities. For 19 oxide and nitride films the median was 0.8 too, but that range was 0.5 to 1.6, and it predicted the changes between one laboratory's films no better than assuming none. In–Zn and In–Ga–Zn oxides read 0.45 to 0.75, and no oxide of Hf or Zr could be checked. Other temperatures are nearly unchecked, and the cold values can be much lower still, as Si₃N₄'s was at 100 K.", "at_300_k_w_per_m_k": 0.85, "along_x_y_and_z_at_300_k_w_per_m_k": [0.887, 0.88, 0.781], "by_temperature_w_per_m_k": {"100 K": 0.422, "150 K": 0.585, "200 K": 0.705, "250 K": 0.789, "300 K": 0.85, "400 K": 0.924, "500 K": 0.966, "600 K": 0.991}}, "dielectric_response": {"method": "Perturbation theory in r²SCAN+rVV10 by our DFT code, on a shifted 2×2×2 mesh, with the ions' part from the harmonic modes at Γ. One soft mode can dominate that part in a cell.", "known_error": "These weren't themselves checked against measurements. In 356 oxide cells both constants were a median 2% above those of a method in VASP, whose static constant erred by about 25% against measured oxides. That one was 1.6 to 1.8 times too high for five of nine films with much La or Zr, and only 0.4 to 0.6 of the four highest measured constants, those of Nb₂O₅, SrTa₂O₆, LaLuO₃ and a bismuth borate.", "electronic_dielectric_constant": 4.59, "static_dielectric_constant": 26.7, "mean_born_charges_e": {"La": 4.32, "O": -2.57, "Ti": 4.68}}, "run_times": ["r²SCAN+rVV10 relaxation, perturbation theory with a field and Allen–Feldman sums in our DFT code (99 atoms): 558 s on 16 vCPUs (AMD EPYC)."]}